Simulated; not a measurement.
{"material": "amorphous Si₀.₈Ga₀.₂O₁.₉ on GaN", "family": "amorphous insulators on GaN and silicon carbide", "design": {"channel": "GaN", "host": "Si", "guest": "Ga", "share": 0.2, "nitrogen": 0}, "what": "one cell of amorphous Si₀.₈Ga₀.₂O₁.₉", "formula": "Ga8O76Si32", "method": "Quenched from the melt with the learned potential PET-MAD, which also gave the vibrations, and relaxed with its cell in r²SCAN (our DFT code). The gap with vibrations is from one snapshot, so its difference from the gap at rest is noisy. A gap is at Γ. It passes over one filled level for every 20 anions, and up to as many empty ones that are spread over fewer than ten atoms. The optical permittivity is from r²SCAN in VASP.", "check_against_measurements": {"summary": "Barriers for holes were compared with 18 photoemission values from three groups, mostly of simple oxides on GaN. A change of insulator within one group's values was 0.63 eV off, against 1.03 eV for predicting no change, but among the metal oxides alone it was hardly better than predicting no change. Barriers for electrons failed the same check (1.6 eV off, no better than no change), and oxynitrides, the interface's own dipole and the other properties are unchecked.", "properties": {"barrier for holes": {"bar": "missed, with an error in a change of 0.63 eV, where 0.5 was allowed and predicting no change gives 1.03", "least_change_taken_as_resolved": "0.65 eV"}}, "failed": {"barrier for electrons": "an error in a change of 1.63 eV, against a bar of 0.50 and 1.60 for predicting no change"}}, "known_limit": "Against 12 measured cases on GaN and SiC, ten of this method's conduction edges were within about 0.8 eV, as often high as low. MgO's was about 3 eV too low, and that of an oxide of Al and Ti 1.5 eV too high. So a change in the barrier for electrons between insulators was no better than predicting none.", "caveats": ["By our own rule, a cell is partly crystallised if its cations' strongest Bragg peak is over half a perfect crystal's. Glassy ones have 0.15 to 0.4 of it, and some lie between.", "The hybrid's gaps of these glasses can miss those of real films by about 2 eV either way. Silica's is 9.9 eV against a measured 8.9 (Afanas'ev and Stesmans, 2000), and MgO's barriers on GaN are 2.3 eV for holes and 0.1 for electrons, against a measured 1.2 and 2.8 (Supardan and colleagues, 2019)."], "quench_ps": 13.8, "partly_crystallised": false, "density_g_cm3": 2.563, "optical_permittivity_zz": 2.246, "gap_ev": {"r2scan": 5.195, "hse06": 6.424, "dielectric_dependent_pbe0": 9.303, "dielectric_dependent_pbe0_with_vibrations": 9.135}, "cations": {"Ga": {"anions_around": 3.875, "median_bond_angstrom": 1.826}, "Si": {"anions_around": 4.0, "median_bond_angstrom": 1.619}}, "largest_force_left_ev_angstrom": 0.038, "structure_from_learned_potential": {"lattice_angstrom": [[11.996, 0.0, 0.0], [0.0, 11.996, 0.0], [0.0, 0.0, 11.996]], "sites_fractional": [["O", 0.8029, 0.3033, 0.9939], ["O", 0.3768, 0.1297, 0.6555], ["O", 0.7407, 0.1045, 0.1551], ["O", 0.9627, 0.7497, 0.296], ["O", 0.5593, 0.1269, 0.2538], ["O", 0.6206, 0.9581, 0.4061], ["O", 0.095, 0.8284, 0.4591], ["Si", 0.9678, 0.4207, 0.4381], ["O", 0.3952, 0.57, 0.3183], ["O", 0.5161, 0.7595, 0.3862], ["O", 0.4662, 0.5838, 0.9422], ["O", 0.5599, 0.7129, 0.7757], ["O", 0.3877, 0.3823, 0.0044], ["O", 0.6876, 0.013, 0.976], ["Si", 0.1612, 0.4755, 0.8721], ["O", 0.2282, 0.3589, 0.8677], ["Si", 0.5343, 0.6975, 0.908], ["Si", 0.5497, 0.8248, 0.6966], ["O", 0.0349, 0.3348, 0.3581], ["O", 0.0615, 0.0692, 0.836], ["O", 0.2231, 0.972, 0.2706], ["Si", 0.2847, 0.3604, 0.5215], ["Si", 0.3057, 0.9538, 0.372], ["Si", 0.8859, 0.83, 0.0206], ["Si", 0.6164, 0.8259, 0.4404], ["O", 0.5053, 0.4994, 0.1466], ["Si", 0.702, 0.9762, 0.1057], ["O", 0.9262, 0.2209, 0.1992], ["O", 0.6244, 0.9266, 0.7476], ["Ga", 0.0543, 0.9877, 0.9584], ["Si", 0.0765, 0.3728, 0.6724], ["Si", 0.5107, 0.4898, 0.2817], ["O", 0.0001, 0.5468, 0.4019], ["O", 0.2512, 0.9558, 0.9126], ["O", 0.0177, 0.8564, 0.0197], ["O", 0.1326, 0.1707, 0.2516], ["Ga", 0.8587, 0.1874, 0.0722], ["O", 0.231, 0.5781, 0.8136], ["O", 0.8118, 0.8976, 0.1146], ["O", 0.4238, 0.263, 0.821], ["Si", 0.8639, 0.0592, 0.5419], ["O", 0.0647, 0.2452, 0.7025], ["Ga", 0.5226, 0.2961, 0.4696], ["O", 0.2076, 0.423, 0.6265], ["O", 0.8374, 0.3942, 0.433], ["Ga", 0.4055, 0.735, 0.2979], ["O", 0.2294, 0.6847, 0.5702], ["O", 0.0112, 0.9794, 0.2446], ["O", 0.7224, 0.753, 0.3926], ["Si", 0.4586, 0.145, 0.7618], ["Si", 0.0424, 0.2709, 0.2395], ["Si", 0.6683, 0.1992, 0.2288], ["Ga", 0.9834, 0.884, 0.3633], ["O", 0.8247, 0.5825, 0.2927], ["O", 0.1526, 0.0434, 0.075], ["O", 0.1987, 0.6444, 0.3594], ["O", 0.7292, 0.2244, 0.3426], ["Si", 0.7378, 0.6424, 0.065], ["O", 0.2824, 0.0247, 0.4799], ["O", 0.2878, 0.1812, 0.9772], ["Si", 0.0587, 0.1077, 0.7098], ["Si", 0.7685, 0.2805, 0.4586], ["O", 0.6628, 0.3121, 0.1557], ["O", 0.4978, 0.145, 0.4575], ["O", 0.4972, 0.3694, 0.3336], ["O", 0.1713, 0.0665, 0.6505], ["Si", 0.7096, 0.6499, 0.3043], ["Ga", 0.3831, 0.9126, 0.8424], ["O", 0.4434, 0.0506, 0.8544], ["O", 0.4177, 0.8567, 0.7063], ["O", 0.6834, 0.6921, 0.1783], ["O", 0.8574, 0.6992, 0.0353], ["O", 0.5999, 0.8068, 0.5736], ["Si", 0.489, 0.4704, 0.015], ["O", 0.2362, 0.2353, 0.5204], ["Ga", 0.4582, 0.8807, 0.0963], ["O", 0.0032, 0.4092, 0.5685], ["Si", 0.1944, 0.7436, 0.4528], ["O", 0.1243, 0.5113, 0.9958], ["O", 0.2485, 0.4323, 0.4123], ["Si", 0.6779, 0.0446, 0.7075], ["O", 0.7795, 0.0753, 0.7927], ["O", 0.8448, 0.882, 0.8986], ["O", 0.8938, 0.9714, 0.4475], ["O", 0.7563, 0.5081, 0.0733], ["O", 0.226, 0.5028, 0.1975], ["Si", 0.9545, 0.6184, 0.2934], ["O", 0.3803, 0.0095, 0.0848], ["O", 0.6006, 0.4081, 0.9699], ["Si", 0.2816, 0.0496, 0.0078], ["O", 0.3028, 0.8174, 0.4025], ["Si", 0.1232, 0.0409, 0.2146], ["O", 0.5935, 0.9191, 0.1527], ["O", 0.8574, 0.1915, 0.5088], ["O", 0.585, 0.1425, 0.7135], ["O", 0.06, 0.4532, 0.7802], ["O", 0.9021, 0.0724, 0.9812], ["Si", 0.8027, 0.0103, 0.9053], ["Si", 0.531, 0.054, 0.366], ["Si", 0.1092, 0.4865, 0.1285], ["Si", 0.2708, 0.1152, 0.577], ["O", 0.6138, 0.558, 0.3331], ["Ga", 0.2261, 0.5787, 0.6677], ["O", 0.9557, 0.0573, 0.6419], ["O", 0.4124, 0.368, 0.5512], ["O", 0.4277, 0.9755, 0.3261], ["O", 0.0821, 0.356, 0.1416], ["O", 0.0166, 0.5659, 0.1833], ["O", 0.7392, 0.0314, 0.5895], ["Si", 0.3351, 0.2926, 0.9183], ["Si", 0.2617, 0.5314, 0.3227], ["O", 0.3836, 0.7664, 0.1585], ["O", 0.6601, 0.3125, 0.5286], ["Si", 0.7093, 0.383, 0.047], ["O", 0.4658, 0.8139, 0.9451], ["O", 0.653, 0.6849, 0.9692]]}, "structure_after_r2scan": {"lattice_angstrom": [[12.487, 0.199, 0.142], [0.199, 11.49, 0.047], [0.142, 0.047, 12.074]], "sites_fractional": [["O", 0.791, 0.2838, 0.9893], ["O", 0.3717, 0.1151, 0.6649], ["O", 0.7481, 0.096, 0.1703], ["O", 0.9336, 0.7652, 0.3064], ["O", 0.5719, 0.1275, 0.2707], ["O", 0.6107, 0.9481, 0.4159], ["O", 0.0982, 0.8359, 0.4454], ["Si", 0.9577, 0.4291, 0.4444], ["O", 0.3927, 0.5635, 0.3137], ["O", 0.5009, 0.7491, 0.4192], ["O", 0.4731, 0.5776, 0.9421], ["O", 0.5673, 0.7001, 0.7761], ["O", 0.3858, 0.3767, 0.0017], ["O", 0.6947, 0.025, 0.9835], ["Si", 0.1614, 0.4899, 0.871], ["O", 0.2296, 0.3687, 0.8669], ["Si", 0.5416, 0.6906, 0.9074], ["Si", 0.5623, 0.8169, 0.6983], ["O", 0.0172, 0.3379, 0.3588], ["O", 0.0668, 0.0651, 0.8388], ["O", 0.2297, 0.9914, 0.2724], ["Si", 0.2837, 0.3603, 0.519], ["Si", 0.3092, 0.9585, 0.3687], ["Si", 0.8831, 0.8219, 0.0122], ["Si", 0.6097, 0.8099, 0.4482], ["O", 0.4995, 0.487, 0.1439], ["Si", 0.7045, 0.9738, 0.1086], ["O", 0.9227, 0.2258, 0.1972], ["O", 0.6333, 0.92, 0.7491], ["Ga", 0.0461, 0.9886, 0.9642], ["Si", 0.0783, 0.383, 0.6709], ["Si", 0.5079, 0.4814, 0.2766], ["O", 0.9868, 0.5588, 0.4036], ["O", 0.2652, 0.9471, 0.9052], ["O", 0.0093, 0.8471, 0.0125], ["O", 0.126, 0.1829, 0.2385], ["Ga", 0.856, 0.1807, 0.0795], ["O", 0.2293, 0.5939, 0.8105], ["O", 0.8102, 0.888, 0.1097], ["O", 0.4181, 0.2668, 0.8126], ["Si", 0.8683, 0.0692, 0.5538], ["O", 0.0715, 0.2508, 0.7071], ["Ga", 0.5181, 0.2989, 0.4768], ["O", 0.2029, 0.4312, 0.6183], ["O", 0.8305, 0.4111, 0.4491], ["Ga", 0.4193, 0.7337, 0.3055], ["O", 0.2297, 0.6967, 0.5657], ["O", 0.0231, 0.9798, 0.2376], ["O", 0.7068, 0.7396, 0.383], ["Si", 0.459, 0.1421, 0.7589], ["Si", 0.0303, 0.2816, 0.2363], ["Si", 0.6774, 0.1974, 0.2441], ["Ga", 0.9851, 0.8958, 0.3629], ["O", 0.8259, 0.5765, 0.2779], ["O", 0.1547, 0.0351, 0.0694], ["O", 0.1956, 0.6371, 0.3611], ["O", 0.7397, 0.2299, 0.3516], ["Si", 0.7384, 0.6358, 0.0552], ["O", 0.2893, 0.0138, 0.4867], ["O", 0.2832, 0.1783, 0.968], ["Si", 0.062, 0.1076, 0.7133], ["Si", 0.7626, 0.2937, 0.4684], ["O", 0.6671, 0.3094, 0.1637], ["O", 0.4914, 0.143, 0.4681], ["O", 0.4987, 0.3593, 0.3353], ["O", 0.1698, 0.0589, 0.6515], ["Si", 0.7083, 0.6386, 0.2909], ["Ga", 0.3958, 0.9093, 0.8398], ["O", 0.456, 0.049, 0.8575], ["O", 0.4358, 0.8562, 0.7033], ["O", 0.686, 0.6895, 0.168], ["O", 0.8555, 0.6859, 0.0228], ["O", 0.618, 0.79, 0.58], ["Si", 0.487, 0.4581, 0.0141], ["O", 0.2405, 0.2309, 0.5274], ["Ga", 0.4673, 0.8825, 0.0939], ["O", 0.0036, 0.4159, 0.5696], ["Si", 0.1956, 0.7467, 0.4446], ["O", 0.1242, 0.5276, 0.9948], ["O", 0.2516, 0.4187, 0.4009], ["Si", 0.6792, 0.0443, 0.7081], ["O", 0.7697, 0.0839, 0.795], ["O", 0.8406, 0.8804, 0.8942], ["O", 0.9063, 0.9936, 0.4501], ["O", 0.75, 0.4963, 0.0638], ["O", 0.2233, 0.5031, 0.1917], ["Si", 0.9449, 0.6293, 0.2933], ["O", 0.3733, 0.0054, 0.0839], ["O", 0.5951, 0.3876, 0.9728], ["Si", 0.2805, 0.0417, 0.0019], ["O", 0.3003, 0.815, 0.3869], ["Si", 0.1286, 0.0462, 0.2093], ["O", 0.5952, 0.9228, 0.15], ["O", 0.8482, 0.2079, 0.5301], ["O", 0.5798, 0.1402, 0.7035], ["O", 0.0668, 0.469, 0.7778], ["O", 0.9018, 0.0706, 0.9778], ["Si", 0.8012, 0.0159, 0.9049], ["Si", 0.5278, 0.0512, 0.3751], ["Si", 0.1079, 0.5037, 0.128], ["Si", 0.2722, 0.1055, 0.5851], ["O", 0.6106, 0.5502, 0.3165], ["Ga", 0.225, 0.5888, 0.6657], ["O", 0.9579, 0.065, 0.6512], ["O", 0.4043, 0.3749, 0.5516], ["O", 0.4288, 0.9793, 0.3253], ["O", 0.0645, 0.3743, 0.1414], ["O", 0.0241, 0.5939, 0.1873], ["O", 0.7498, 0.0272, 0.5958], ["Si", 0.3322, 0.2936, 0.9125], ["Si", 0.2634, 0.5262, 0.315], ["O", 0.4127, 0.7592, 0.1645], ["O", 0.65, 0.3241, 0.5282], ["Si", 0.7021, 0.3693, 0.0447], ["O", 0.4758, 0.8126, 0.9451], ["O", 0.6568, 0.6811, 0.9626]]}, "run_times": ["r²SCAN and HSE06 on the channel's crystal in our DFT code (4 atoms): 11 s on 16 vCPUs (Intel Xeon).", "melt, quench and vibrations of the glass with PET-MAD, 6 runs (116 atoms): 928 to 2,333 s each on 4 vCPUs (AMD EPYC, Intel Xeon).", "r²SCAN relaxation of the glass in our DFT code, 6 runs (116 atoms): 116 to 770 s each on 16 vCPUs (AMD EPYC, Intel Xeon).", "levels of the glass in our DFT code, once with HSE06 and twice with dielectric-dependent PBE0, 6 runs (116 atoms): 387 to 1,150 s each on 16 vCPUs (AMD EPYC, Intel Xeon).", "melt and quench of the insulator on the channel with PET-MAD, 10 runs (293 atoms): 918 to 1,964 s each on 16 vCPUs (AMD EPYC, Intel Xeon).", "r²SCAN relaxation of the stack in our DFT code, 10 runs (383 atoms): 296 to 545 s each on 16 vCPUs (AMD EPYC, Intel Xeon)."]}